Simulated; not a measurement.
{"formula": "TlNbO(P2O7)", "space_group": "P2_1/c", "property": "band gap under pressure", "method": {"name": "r²SCAN, from cells of slightly less and more volume with the shape and atoms relaxed, at 0 K", "program": "dft", "known_error": "In our tests of r²SCAN on nine mostly stiff crystals without moments, the gap's dE/d ln V was on average 1.0 eV from the measured one and its dE/dP 7 meV per GPa, though a soft crystal's error per GPa can be many times that."}, "notes": ["The slopes leave out spin–orbit coupling, which can change them.", "The remaining notes are on the crystal's structure and ground state.", "In a wide-gap oxide of Ti, V, Nb, Ta, Mo or W, the gap in r²SCAN is typically 0 to 15% below the measured edge of absorption, by our tests."], "caution": "Some of these results are doubtful; see the notes after them.", "structure": {"cell": {"a": 5.081, "b": 12.828, "c": 12.047, "beta": 111.08}, "sites": [["Tl", "4e", 0.2454, 0.1147, 0.0221], ["Nb", "4e", 0.4061, 0.0736, 0.7029], ["P", "4e", 0.0797, 0.7516, 0.7915], ["P", "4e", 0.191, 0.0865, 0.3867], ["O", "4e", 0.0632, 0.5157, 0.134], ["O", "4e", 0.0759, 0.2002, 0.3401], ["O", "4e", 0.1589, 0.2017, 0.6762], ["O", "4e", 0.2351, 0.6663, 0.3761], ["O", "4e", 0.2557, 0.6651, 0.7649], ["O", "4e", 0.3558, 0.0504, 0.3092], ["O", "4e", 0.3653, 0.1011, 0.5152], ["O", "4e", 0.4551, 0.0541, 0.8517]], "relaxed_in": "r²SCAN", "starting_structure": "a calculated one from the Materials Project"}, "values": {"gap_slope_with_pressure_meV_per_GPa": -99.1, "gap_slope_with_log_volume_eV": 3.14, "least_direct_gap_slope_with_log_volume_eV": null, "hydrostatic_bulk_modulus_GPa": 31.7}, "ground_state": {"method": "r²SCAN", "program": "dft", "energy_above_hull_meV_per_atom": 5, "band_gap_eV": 3.32, "band_gap_with_spin_orbit_eV": 3.31, "magnetic_order": "none"}, "notes_on_the_results": {"notes": ["With 2% less and more volume (steps of 0.02 in ln V), and the shape and atoms relaxed, the pressure changes by +0.66 and −0.61 GPa, which is a bulk modulus of 31.7 GPa. Each 1% of volume changes a by 0.40%, b by 0.00% and c by 0.59%, and the angles too.", "The r²SCAN gap changes by −64 meV when squeezed and by +61 meV when stretched, so dE/d ln V is 3.14 eV and dE/dP is −99.1 meV per GPa.", "The least direct gap changes by −87 meV when squeezed and by +42 meV when stretched. Those make no single slope. The squeezed side alone gives a dE/d ln V of 4.33 eV and the stretched side 2.08, and neither counts as a result.", "The remaining notes are on the crystal's structure and ground state.", "The crystal lies 5 meV per atom above another structure of this formula, one from OQMD in space group C2/m."]}, "run_times": {"this_property": ["r²SCAN relaxation in a fixed cell, 7 runs (48 atoms, 48 k-points): from 44 s (1 step) to 3.5 min (8 steps) on 16 vCPUs (Intel Xeon), summing to 14 min.", "r²SCAN single point with band energies, 3 runs (48 atoms, 12 k-points, bands at 33 k-points): 20 to 47 s each on 16 vCPUs, summing to 1.8 min.", "Together these used 4.3 vCPU-hours."]}}